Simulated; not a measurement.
{"formula": "SbOF3", "space_group": "Imma", "property": "electric field gradients and quadrupole couplings", "method": {"name": "r²SCAN+rVV10", "program": "dft", "known_error": "In our tests on 74 crystals, 83 quadrupole couplings of various elements lay typically 10% from the measured ones, and within 25% four times in five, though small ones can be far off."}, "notes": ["The gradients are for atoms at rest. Vzz is the tensor's principal value of largest size. A coupling is the size of eQVzz/h, for the isotope's tabulated quadrupole moment Q (Stone, IAEA, INDC(NDS)-0833, 2021). A site's number counts its element's sites in the structure's order.", "Spin–orbit coupling is left out, which can move the gradients at and beside Sb. In our tests it moved some heavy elements' by next to nothing, and Bi's in Bi₂Se₃ by over half.", "The remaining notes are on the crystal's structure and ground state.", "The gap of a halide in r²SCAN+rVV10 is typically 25 to 35% too narrow, by our tests."], "caution": "Some of these results are doubtful; see the notes after them.", "values": {"sites": {"Sb": {"Vzz_1e21_V_per_m2": 37.5, "asymmetry": 0.38, "Vzz_axis": "at 90° to its shortest bond (to F)", "isotope": "121Sb", "quadrupole_coupling_size_MHz": 492, "highest_NQR_line_MHz": 144}, "O": {"Vzz_1e21_V_per_m2": -14.5, "asymmetry": 0.82, "isotope": "17O", "quadrupole_coupling_size_MHz": 8.97, "highest_NQR_line_MHz": 2.44}, "F1": {"Vzz_1e21_V_per_m2": 11.9, "asymmetry": 0.86}, "F2": {"Vzz_1e21_V_per_m2": 16.7, "asymmetry": 0.23}}}, "structure": {"cell": {"a": 6.158, "b": 7.464, "c": 5.718}, "sites": [["Sb", "4c", 0.25, 0.25, 0.25], ["O", "4e", 0, 0.25, 0.0469], ["F", "4e", 0, 0.25, 0.4922], ["F", "8g", 0.25, -0.0022, 0.25]], "relaxed_in": "r²SCAN+rVV10", "starting_structure": "a calculated one from the Alexandria database"}, "ground_state": {"method": "r²SCAN+rVV10", "program": "dft", "energy_above_hull_meV_per_atom": 95, "magnetic_order": "none"}, "notes_on_the_results": {"notes": ["By Löwdin's projections, Sb's p orbital along the axis of Vzz holds 0.47 electrons, and the two across it 0.54 each on average. These counts move charge from anions to cations, so they compare only between sites with like neighbours, and to about 0.03 electron. In our tests an imbalance of under 0.2 electron followed the gradient poorly.", "Where the asymmetry is near 1, Vzz's sign and axis say little.", "The remaining notes are on the crystal's structure and ground state.", "Another structure of this formula, one built by analogy with a form of IOF₃, in space group P2_12_12_1, whose strongest bonds, judged by their lengths, form a three-dimensional network, lies 89 meV per atom below the crystal."]}, "run_times": {"this_property": ["r²SCAN+rVV10 single point with electric field gradients (10 atoms, 288 k-points): 25 s on 4 vCPUs (Intel Xeon).", "r²SCAN+rVV10 single point (10 atoms, 288 k-points): 31 s on 4 vCPUs (Intel Xeon).", "Together these used 3.7 vCPU-minutes."]}}